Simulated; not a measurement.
{"formula": "Tl2AgNp2Se6", "space_group": "P-1", "property": "electric field gradients and quadrupole couplings", "method": {"name": "r²SCAN+rVV10", "program": "dft", "known_error": "In our tests on 74 crystals, none a known magnet or with a U, 83 quadrupole couplings lay typically 10% from the measured ones, but small ones can be far off, and in four salts with nearly degenerate d orbitals Fe's Mössbauer splittings were mostly 1.6 to 3 times too large."}, "notes": ["The gradients are for atoms at rest. Vzz is the tensor's principal value of largest size. A site's number counts its element's sites in the structure's order.", "Spin–orbit coupling is left out, which can move the gradients at and beside Tl and Np. In our tests it moved some heavy elements' by next to nothing, and Bi's in Bi₂Se₃ by over half.", "We haven't compared a gradient at Tl with measurement, so the known error doesn't cover it.", "The gradients are those of the magnetic state, whose order, uneven filling of the orbitals or slight distortion can give a site a gradient or an asymmetry that the structure's symmetry forbids. Where it makes a site's atoms differ, the largest is given.", "The remaining notes are on the crystal's structure and ground state.", "A partly filled 5f shell has several states in r²SCAN, and a calculation can end in one that is up to 0.1 eV per atom above the lowest, with another gap and another ranking of the magnetic orders. An order of the 5f electrons can distort a crystal far more here than it really does: in our tests it strained a cubic one by 3.5%.", "The ground state's moments on neptunium are the spins alone, without the orbital moments that spin–orbit coupling brings. The real moments on neptunium, and their order, may be quite different, or they may vanish.", "r²SCAN+rVV10 can give a metal moments that are too large, or that the real one lacks, and can choose the wrong order."], "caution": "Some of these results are doubtful; see the notes after them.", "structure": {"cell": {"a": 6.965, "b": 6.995, "c": 7.977, "alpha": 73.21, "beta": 80.91, "gamma": 62}, "sites": [["Tl", "2i", 0.3275, 0.8373, 0.4964], ["Ag", "1a", 0, 0, 0], ["Np", "2i", 0.3342, 0.332, 0.001], ["Se", "2i", 0.0105, 0.7348, 0.8048], ["Se", "2i", 0.3379, 0.0646, 0.7948], ["Se", "2i", 0.3568, 0.564, 0.2251]], "relaxed_in": "r²SCAN+rVV10", "starting_structure": "a calculated one from the Alexandria database"}, "values": {"sites": {"Tl": {"Vzz_1e21_V_per_m2": -7.4, "asymmetry": 0.53}, "Ag": {"Vzz_1e21_V_per_m2": -1.55, "asymmetry": 0.93, "Vzz_axis": "towards a neighbouring Se"}, "Np": {"Vzz_1e21_V_per_m2": null}, "Se1": {"Vzz_1e21_V_per_m2": 13.2, "asymmetry": 0.36}, "Se2": {"Vzz_1e21_V_per_m2": 16.7, "asymmetry": 0.24}, "Se3": {"Vzz_1e21_V_per_m2": 6.53, "asymmetry": 0.84}}}, "ground_state": {"method": "r²SCAN+rVV10", "program": "dft", "energy_above_hull_meV_per_atom": 94, "magnetic_order": "antiferromagnetic"}, "notes_on_the_results": {"notes": ["In 10²¹ V/m², Vzz comes out as −5.62 (asymmetry 0.29) at Np. That isn't given as a value, since the f shell may be partly filled, and this calculation can't be relied on for which of its orbitals are filled.", "By Löwdin's projections, Ag's d orbitals hold 9.79 electrons, and dxy + dx²−y² − (dxz + dyz)/2 − dz² is +0.07, with z along the axis of Vzz. These counts move charge from anions to cations, so they compare only between sites with like neighbours, and to about 0.03 electron. A positive imbalance makes Vzz more positive, but uneven p orbitals, which aren't counted, often outweigh it.", "At Tl, Se1, Se2 and Se3, a coarser mesh of k-points may change the gradient by up to a quarter, or by 0.04 × 10²¹ V/m² where it is small.", "Where the asymmetry is near 1, Vzz's sign and axis say little.", "The remaining notes are on the crystal's structure and ground state.", "The crystal's relaxation began in space group C2/m with 11 atoms in the primitive cell, and didn't keep that symmetry.", "The pattern of the opposed spins is in doubt, since the order that was lowest in rougher runs seems to lack a change of structure by which the ground state gained.", "Against the structure on which the magnetic orders were first compared, the lowest one's relaxation strains the crystal by up to 3.0% and shifts atoms by up to 0.15 Å.", "The ground state's Fermi level lies about 0.2 eV below a gap of about 0.8 eV, with 1 hole between them for every 11 atoms. r²SCAN puts the filled 5f levels of neptunium too high and the empty ones too low, which can close a gap."]}, "run_times": {"this_property": ["r²SCAN+rVV10 single point with electric field gradients (22 atoms, 320 k-points, spin-polarised): 47 min on 32 vCPUs (Intel Xeon).", "r²SCAN+rVV10 single point with electric field gradients (22 atoms, 160 k-points, spin-polarised): 60 min on 16 vCPUs (Intel Xeon).", "r²SCAN+rVV10 single point (22 atoms, 160 k-points, spin-polarised): 50 min on 16 vCPUs (Intel Xeon).", "Together these used 54 vCPU-hours."]}}